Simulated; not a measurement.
{"formula": "IrPSe", "space_group": "Pca2_1", "property": "dielectric response", "method": {"name": "r²SCAN perturbation theory, at 0 K", "program": "dft", "known_error": "In our tests against measurements, in r²SCAN, electronic permittivities over 5, in transition metals' compounds, were typically 16% too high (12 crystals), and static ones under 20 in those compounds were 13% off (10, mostly measured at room temperature)."}, "notes": ["The indices and the reflectance, at normal incidence, hold well below the gap and above the vibrations, and the polarisability is by Clausius and Mossotti's relation. A single permittivity is a mean over directions, and the single index and the reflectance follow from the mean electronic permittivity. The principal indices are listed lowest first, and the birefringence is their spread.", "Tensors have x along a and y in the plane of a and b, and a Born tensor is that of the atom at its site's listed position, with a row for each direction of the field.", "The listed frequencies are harmonic, at Γ and transverse, with each degenerate set given once. Stability away from Γ wasn't calculated.", "The static permittivity is for a cell that keeps its shape, so it leaves out any part from a piezoelectric strain.", "The values leave out spin–orbit coupling.", "The remaining notes are on the crystal's structure and ground state.", "The gap in r²SCAN is typically 20 to 30% too narrow, by our tests."], "caution": "Some of these results are doubtful; see the notes after them.", "values": {"static_permittivity": 17.3, "electronic_permittivity": 14.2, "ionic_permittivity": 3.12, "refractive_index": 3.77, "principal_refractive_indices": [3.735, 3.752, 3.81], "birefringence": 0.075, "reflectance_below_the_gap": 0.337, "electronic_polarisability_Å3_per_formula_unit": 9.66, "static_permittivity_tensor": [[17.2, 0, 0], [0, 17.4, 0], [0, 0, 17.2]], "electronic_permittivity_tensor": [[14.1, 0, 0], [0, 14.5, 0], [0, 0, 13.9]], "born_charges_e": [{"site": "Ir", "mean": -3.54, "tensor": [[-3.51, -0.54, 0.52], [-0.55, -3.52, 0.45], [0.41, 0.42, -3.6]]}, {"site": "P", "mean": 3.05, "tensor": [[3.04, -0.1, -0.46], [-0.37, 3.06, 0.36], [-0.2, 0.26, 3.06]]}, {"site": "Se", "mean": 0.49, "tensor": [[0.47, -0.13, 0.21], [-0.24, 0.46, -0.14], [0.19, -0.26, 0.54]]}], "infrared_active_frequencies_cm-1": [133, 133, 134, 175, 175, 176, 220, 223, 224, 224, 232, 233, 234, 243, 246, 365, 374, 376, 380, 390, 391, 401, 439, 440], "permittivity_that_each_adds": [0.04, 0.04, 0.03, 0.05, 0.03, 0.05, 0.03, 0.06, 0.06, 0.07, 0.12, 0.12, 0.05, 0.19, 0.0, 0.27, 0.05, 0.51, 0.76, 0.03, 0.0, 0.12, 0.0, 0.41], "other_optical_frequencies_cm-1": [131, 144, 146, 218, 230, 242, 384, 388, 439], "highest_polar_longitudinal_frequency_cm-1": 461}, "structure": {"cell": {"a": 5.826, "b": 5.873, "c": 5.805}, "sites": [["Ir", "4a", 0.0155, 0.2309, 0], ["P", "4a", 0.1163, 0.1258, 0.3775], ["Se", "4a", 0.1135, 0.6405, 0.1059]], "relaxed_in": "r²SCAN", "starting_structure": "a calculated one from the Open Quantum Materials Database"}, "ground_state": {"method": "r²SCAN", "program": "dft", "energy_above_hull_meV_per_atom": 0, "magnetic_order": "none"}, "notes_on_the_results": {"notes": ["The k-mesh may be coarse for the vibrations. It wasn't refined further, since a small error in their forces would change the static permittivity by under 4%.", "Of the 3.12 that the ions add to the mean permittivity, 0.76 comes from the vibration at 380 cm⁻¹ (kinetic energy 88% P), 0.51 from that at 376 cm⁻¹ (91% P) and 0.41 from that at 440 cm⁻¹ (91% P). The lowest vibration that adds 0.1 or more is at 232 cm⁻¹ (72% Se and 26% Ir), and adds 0.12. The polar vibrations' mean frequency, weighted by what each adds and taken over inverse squares, is 301 cm⁻¹. That leaves out those under 134 cm⁻¹, which together add only 0.08.", "The lowest optical vibration's kinetic energy is 81% Ir and 15% Se, and the highest one's 91% P."]}, "run_times": {"this_property": ["r²SCAN DFPT Γ-point phonons, permittivity and Born charges with their ground state (12 atoms, 96 k-points, further k-points of its own for the field's response): 52 s on 16 vCPUs (AMD EPYC)."]}}